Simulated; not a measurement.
{"material": "amorphous Ga₃₆In₃₃Sn₃₁ oxide", "nominal_atomic_percent": {"Ga": 13.56, "In": 12.43, "O": 62.34, "Sn": 11.68}, "how_its_cells_were_made": "The learned potential PET-MAD-S 1.6 cooled 6 melts of about 100 atoms (starting temperature 3600 to 3900 K) at 80 to 86 K/ps, with its pressure corrected to DFT's, to 45% of their starting temperature, and then to 300 K in a few ps. VASP, in r²SCAN+rVV10 without spin, then relaxed each glass's atoms and volume at 0 K. Springs kept the hot anions from pairing. So fast a quench leaves more disorder than a real glass has, and the composition may really crystallise or unmix.", "cell": "Number 5 of 6. One cell's values scatter about the glass's.", "atoms_in_the_cell": {"Ga": 14, "In": 12, "O": 63, "Sn": 12}, "structure": {"method": "A learned potential's quench, last relaxed in r²SCAN+rVV10 by our DFT code.", "cubic_cell_side_angstrom": 10.844, "positions_angstrom": {"Ga": [[10.34, 6.64, 4.63], [2.45, 4.11, 9.88], [1.81, 1.68, 8.08], [4.22, 1.59, 3.93], [3.87, 4.26, 1.62], [5.56, 5.81, 3.37], [5.85, 10.24, 5.64], [2.51, 10.12, 4.26], [6.46, 4.05, 8.27], [1.8, 2.17, 2.42], [10.7, 1.64, 10.5], [8.64, 0.83, 6.7], [4.65, 1.37, 8.98], [8.46, 4.69, 3.44]], "In": [[0.08, 9.23, 5.74], [0.25, 8.45, 2.18], [0.08, 3.28, 5.32], [6.55, 8.86, 9.06], [2.75, 6.68, 4.47], [2.06, 7.55, 10.28], [10.22, 9.68, 8.94], [7.35, 7.3, 5.04], [8.98, 6.96, 0.14], [7.61, 3.73, 0.82], [1.26, 6.31, 7.41], [4.57, 8.55, 2.08]], "O": [[9.36, 7.38, 6.19], [10.77, 4.62, 7.11], [2.02, 9.95, 6.09], [9.13, 5.22, 1.7], [8.68, 10.81, 2.94], [4.62, 2.84, 5.19], [0.78, 8.19, 8.49], [0.95, 7.31, 5.56], [1.87, 4.12, 0.89], [6.91, 7.14, 7.1], [3.77, 5.43, 3.06], [9.32, 1.9, 5.23], [9.69, 5.72, 9.38], [10.1, 10.54, 7.0], [5.21, 9.26, 7.12], [6.9, 1.84, 0.36], [1.26, 9.2, 0.54], [8.09, 4.57, 7.56], [1.1, 1.25, 0.98], [7.7, 10.51, 8.05], [0.32, 6.71, 0.64], [3.21, 9.33, 9.58], [5.84, 10.76, 9.86], [2.41, 5.13, 5.9], [6.92, 7.44, 0.06], [4.37, 10.68, 4.69], [3.09, 7.51, 7.11], [3.86, 7.17, 0.68], [9.41, 0.28, 10.26], [6.26, 9.77, 1.56], [8.93, 2.03, 8.14], [2.34, 1.08, 3.81], [4.15, 4.47, 10.64], [8.67, 8.16, 9.07], [7.0, 0.89, 5.68], [6.26, 7.49, 2.85], [9.37, 3.06, 10.57], [3.05, 8.48, 3.49], [9.21, 8.68, 1.26], [4.92, 6.75, 5.1], [5.91, 4.88, 1.67], [1.09, 0.41, 9.28], [9.81, 4.9, 4.61], [3.64, 2.58, 2.29], [3.47, 0.64, 7.78], [2.11, 5.75, 9.19], [0.66, 3.44, 3.15], [6.83, 4.78, 9.94], [7.05, 5.31, 4.37], [5.88, 1.37, 2.97], [0.62, 9.65, 3.8], [3.83, 1.43, 10.62], [6.19, 2.25, 8.5], [5.0, 4.75, 7.38], [3.71, 10.45, 1.58], [7.08, 9.28, 4.66], [8.14, 3.03, 2.79], [0.83, 6.47, 3.2], [1.67, 2.41, 6.39], [3.23, 3.01, 8.48], [0.78, 2.95, 9.3], [5.12, 7.21, 9.03], [9.04, 7.58, 3.65]], "Sn": [[9.79, 3.81, 8.66], [4.92, 6.76, 7.09], [5.43, 6.11, 10.73], [2.41, 10.74, 0.03], [0.39, 5.06, 1.84], [8.68, 6.53, 7.83], [5.39, 0.68, 1.08], [7.78, 1.4, 3.86], [3.45, 3.58, 6.5], [7.66, 1.05, 9.49], [7.79, 9.06, 2.64], [3.21, 9.48, 7.59]]}}, "density": {"method": "The volume that VASP's r²SCAN+rVV10 gave after the learned potential's quench.", "known_error": "It was 4% from the measured density (root mean square) in 45 oxide glasses and dense films.", "g_per_cm3": 6.23}, "thermal_conductivity": {"method": "Calculated by the harmonic theory of Allen and Feldman, in r²SCAN+rVV10 without spin, by our plane-wave PAW DFT code. That relaxed the cell's atoms again at its volume, to 0.003 eV/Å, and found its force constants by perturbation theory, at 500 eV and Γ. They were interpolated to 4×4×4 wavevectors, with the long-ranged forces of the Born charges. A mode's diffusivity sums its couplings to the others by the heat flux, and we gave that sum's delta function a Gaussian's standard deviation of 1.1 meV, which is four spacings of the lower half of the modes. The modes have Bose–Einstein statistics, and the structure is frozen at every temperature. Anharmonicity, the long free paths of sound waves, any electrons' heat and a film's interfaces are left out.", "known_error": "It usually reads low, and it failed its check on films. For about 55 bulk oxide glasses at room temperature, it gave a median 0.8 of the measured value, and 0.65 to 1.1 for eight in ten. About a quarter of those were measured as diffusivities, which we multiplied by our own heat capacities. For 19 oxide and nitride films the median was 0.8 too, but that range was 0.5 to 1.6, and it predicted the changes between one laboratory's films no better than assuming none. In–Zn and In–Ga–Zn oxides read 0.45 to 0.75, and no oxide of Hf or Zr could be checked. Other temperatures are nearly unchecked, and the cold values can be much lower still, as Si₃N₄'s was at 100 K.", "at_300_k_w_per_m_k": 0.784, "along_x_y_and_z_at_300_k_w_per_m_k": [0.792, 0.79, 0.772], "by_temperature_w_per_m_k": {"100 K": 0.424, "150 K": 0.566, "200 K": 0.665, "250 K": 0.735, "300 K": 0.784, "400 K": 0.845, "500 K": 0.879, "600 K": 0.899}}, "dielectric_response": {"method": "Perturbation theory in r²SCAN+rVV10 by our DFT code, on a shifted 2×2×2 mesh, with the ions' part from the harmonic modes at Γ. One soft mode can dominate that part in a cell.", "known_error": "These weren't themselves checked against measurements. In 356 oxide cells both constants were a median 2% above those of a method in VASP, whose static constant erred by about 25% against measured oxides. That one was 1.6 to 1.8 times too high for five of nine films with much La or Zr, and only 0.4 to 0.6 of the four highest measured constants, those of Nb₂O₅, SrTa₂O₆, LaLuO₃ and a bismuth borate.", "electronic_dielectric_constant": 4.07, "static_dielectric_constant": 14.0, "mean_born_charges_e": {"Ga": 3.02, "In": 3.34, "O": -2.06, "Sn": 3.95}}, "run_times": ["r²SCAN+rVV10 relaxation, perturbation theory with a field and Allen–Feldman sums in our DFT code (101 atoms): 661 s on 16 vCPUs (AMD EPYC)."]}